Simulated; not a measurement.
{"material": "amorphous SiO₂/largely crystalline HfO₂ with an oxide layer of 75% Zr and 25% Nb", "family": "dipole layers between amorphous silica and largely crystalline hafnia", "design": {"dopant": "Nb", "codopant": "Zr", "share": 75}, "added_cations_1e14_per_cm2": {"Nb": 1.81, "Zr": 5.44}, "method": "Learned potentials made this structure. NEP89 quenched the two films, and PET-MAD relaxed them, and then, with every mass set to 25 u, melted the middle of the stack at 5000 K, held it at 3200 K for 4.5 ps, cooled it to 1400 K in 9 ps and then to 100 K, and relaxed it. r²SCAN at 500 eV (PAW, Γ point, dipole correction) then relaxed it for up to 12 steps, towards 0.12 eV/Å. Atoms tagged 0 stayed where the potentials put them, and those tagged 2 moved as one body. The undoped stacks' and crystalline oxides' values were calculated beforehand in the DFT code, with the same PAW files. A threshold shift is the vacuum step of a blank, which is the same stack with a layer of HfO₂, less this stack's.", "check_against_measurements": "This method missed its check: for six elements, differences between mean shifts were 0.32 V off, where 0.25 was allowed and predicting no change gives 0.44. That supports a large change's direction, and not its size. The other quantities are unchecked. No measured shift was compared for Nb. No measured shift was compared for Zr.", "limits": "There is no silicon channel, gate metal or fixed charge, and the layer was put at the interface by hand. The potentials have no explicit long-range electrostatics. PET-MAD's energies favour large dipoles more than r²SCAN's do, so it probably exaggerates differences between layers. The slab's free faces can set its gap. The melt's height is fixed by an assumed volume for each oxide, which the added thickness mostly repeats.", "note": "This is one small glass. Its step scatters from glass to glass by 0.6 to 1.2 V, depending on the layer, so only the mean of many is a prediction. A state's shares are as the DFT code divides it among the atoms, and another division would give other shares.", "zero_of_the_shifts": "The blank only adds HfO₂ to HfO₂, which should shift nothing, yet its vacuum step lies 0.26 ± 0.05 V from that of the stack with no layer, for an unknown cause. So the zero of these shifts is unsure by about that much, and those from the blank were mostly more negative than the measured ones. This layer's mean shift is negative from the blank and positive from the stack with no layer, so the calculation doesn't show which way it moves a threshold.", "threshold_shift_of_all_cells_V": {"mean": -0.087, "standard_error": 0.065, "cells": 128, "mean_from_the_stack_with_no_layer": 0.178}, "r2SCAN": {"vacuum_step_hafnia_less_silica_eV": -1.243, "slab_gap_eV": 3.967, "highest_filled_state_shares": {"O": 0.96, "Si": 0.0, "Hf": 0.04, "Zr": 0.0, "Nb": 0.0}, "lowest_empty_state_shares": {"O": 0.36, "Si": 0.0, "Hf": 0.19, "Zr": 0.3, "Nb": 0.15}, "threshold_shift_V": -0.38, "largest_force_left_eV_per_angstrom": 0.061, "dopants": {"Nb": {"effective_coordination_number": 4.85, "oxygen_bond_angstrom": 1.93, "share_of_its_oxygens_on_Si": 0.27, "share_of_its_oxygens_on_Hf": 0.36}, "Zr": {"effective_coordination_number": 5.31, "oxygen_bond_angstrom": 2.087, "share_of_its_oxygens_on_Si": 0.21, "share_of_its_oxygens_on_Hf": 0.64}}, "Si_O_Si_bridges": 43, "oxygens_on_one_Si": 10, "O_O_bonds": 0}, "structure_from_the_learned_potentials": {"cell_angstrom": [10.5, 10.5, 29.0], "elements": "O Si O Si O O O Si Si Si Si O O O O O O O Si O O O O O O O O Si Si O O O Si Si Si Si O O O O O Si O Si Si O O Si O O O Si Si Si O O Si O O O O O O O O O O Si Si O O Si O O O O Hf O Hf O Hf O O O O O O O Hf O O O O Hf O Hf Hf Hf Hf Hf O O O O O O O O Hf Hf O O O O O O O O Hf Hf O O Hf O Hf O O Hf O Hf O Hf O O Hf O Hf O Hf Hf O Hf O O O O O O O Zr O O Zr O O Nb Zr O O O Zr Zr O Nb O O Zr O O", "tags": "1110001101110111100011001101110100101100111100011110000000010000010000011221121111111212211212212211222212111121112221121222222221121121221211221111111111111111111111111", "positions_angstrom": [[9.632, 7.356, 12.036], [3.98, 0.876, 11.826], [7.339, 2.185, 10.06], [8.991, 2.382, 6.168], [5.299, 9.043, 7.067], [9.316, 6.219, 5.082], [3.604, 1.659, 13.167], [7.828, 1.26, 14.24], [4.609, 7.704, 7.65], [1.975, 5.028, 11.107], [6.65, 2.251, 11.509], [1.344, 0.067, 10.019], [9.418, 9.768, 7.429], [9.589, 10.284, 11.67], [7.1, 5.284, 9.513], [5.561, 6.276, 11.335], [4.35, 5.184, 9.294], [3.86, 3.095, 7.955], [1.38, 1.75, 6.527], [6.755, 5.609, 5.074], [2.663, 4.07, 12.21], [4.54, 7.731, 9.282], [10.026, 8.776, 5.081], [5.055, 3.831, 5.815], [6.07, 3.758, 11.568], [9.264, 0.785, 9.332], [8.08, 2.36, 7.522], [4.334, 6.466, 10.287], [9.592, 5.913, 11.33], [2.868, 6.406, 11.011], [10.437, 7.407, 7.279], [7.551, 1.977, 12.823], [5.292, 5.45, 5.748], [2.692, 6.386, 6.099], [2.574, 0.82, 9.251], [8.342, 5.941, 8.708], [6.932, 8.543, 12.387], [9.62, 5.787, 9.696], [0.071, 2.704, 6.44], [8.96, 0.892, 5.463], [1.979, 4.308, 9.633], [0.316, 0.68, 14.002], [8.173, 5.278, 11.866], [10.257, 10.327, 10.192], [9.948, 10.167, 5.931], [8.339, 5.241, 7.267], [8.464, 3.611, 5.249], [7.825, 1.338, 8.776], [7.478, 10.131, 14.275], [0.083, 9.546, 14.146], [5.582, 1.052, 11.588], [4.161, 2.634, 6.433], [5.199, 0.071, 7.582], [8.218, 5.172, 5.648], [0.951, 0.298, 5.928], [2.693, 2.35, 5.761], [10.4, 7.28, 5.649], [2.547, 5.174, 7.192], [3.906, 0.121, 8.56], [10.2, 8.775, 9.688], [8.208, 7.57, 8.548], [5.4, 6.366, 7.115], [3.919, 6.022, 5.064], [6.625, 0.3, 8.289], [1.715, 1.569, 8.09], [3.245, 1.545, 10.539], [4.995, 1.237, 6.456], [9.597, 8.398, 8.279], [3.162, 4.442, 8.52], [3.12, 7.67, 6.993], [1.366, 6.71, 5.247], [6.733, 5.155, 11.091], [10.425, 6.745, 15.401], [1.852, 9.757, 23.931], [1.853, 6.259, 23.936], [7.607, 4.496, 18.835], [1.706, 9.227, 18.823], [1.85, 2.756, 23.932], [6.485, 0.878, 19.57], [8.564, 6.632, 19.609], [1.712, 5.911, 18.43], [3.201, 1.839, 17.214], [5.146, 5.001, 15.506], [2.842, 7.469, 19.273], [4.529, 7.575, 14.237], [4.257, 4.509, 21.922], [3.469, 4.654, 18.877], [9.507, 4.515, 21.921], [3.003, 8.008, 23.507], [9.727, 2.849, 16.815], [0.415, 9.79, 20.286], [9.51, 8.007, 21.922], [8.136, 4.892, 16.231], [2.999, 1.007, 23.504], [6.778, 1.01, 22.118], [0.228, 8.548, 16.052], [0.417, 9.757, 22.402], [5.668, 6.259, 22.406], [3.922, 10.449, 16.918], [7.812, 8.304, 20.282], [9.504, 1.014, 21.919], [1.532, 4.509, 22.117], [9.543, 9.761, 23.87], [9.541, 2.761, 23.872], [5.693, 6.447, 20.311], [9.545, 6.259, 23.878], [8.234, 10.212, 20.019], [0.699, 7.733, 17.899], [7.605, 6.308, 17.693], [9.532, 4.752, 19.775], [6.782, 4.51, 22.116], [10.407, 2.874, 20.154], [0.624, 0.687, 18.224], [5.869, 9.465, 20.292], [4.253, 1.008, 21.922], [7.104, 6.258, 23.935], [4.294, 9.76, 23.88], [8.956, 9.233, 16.555], [5.366, 4.525, 19.463], [8.249, 1.009, 23.504], [1.36, 1.154, 15.172], [4.294, 6.256, 23.875], [8.253, 8.008, 23.506], [1.537, 8.008, 22.116], [3.0, 4.506, 23.506], [7.101, 2.761, 23.933], [6.784, 8.007, 22.118], [5.664, 2.76, 22.406], [7.103, 9.757, 23.932], [9.808, 0.997, 19.729], [2.076, 9.531, 16.726], [5.665, 9.758, 22.407], [5.757, 2.65, 20.264], [5.937, 0.309, 17.752], [0.414, 2.759, 22.403], [1.596, 4.101, 17.104], [8.251, 4.509, 23.505], [1.528, 1.008, 22.115], [1.146, 2.088, 16.891], [0.416, 6.26, 22.406], [7.094, 8.265, 18.377], [4.764, 8.021, 19.168], [4.259, 8.014, 21.925], [4.291, 2.758, 23.874], [0.652, 5.882, 20.205], [0.607, 3.786, 14.423], [0.485, 5.195, 11.703], [9.412, 1.334, 14.416], [3.139, 6.158, 16.694], [10.225, 4.78, 15.899], [7.136, 1.929, 15.524], [0.968, 1.458, 12.754], [8.808, 8.919, 12.817], [5.595, 3.377, 17.681], [5.141, 10.092, 15.289], [2.13, 2.883, 13.554], [3.803, 3.969, 16.773], [3.933, 9.782, 12.163], [5.622, 6.1, 17.912], [6.82, 7.417, 15.924], [6.926, 9.366, 16.47], [7.622, 3.064, 17.094], [8.108, 1.787, 18.731], [4.8, 6.74, 15.893], [3.141, 3.347, 15.019], [10.155, 5.339, 17.941], [5.365, 9.188, 13.408], [3.596, 9.908, 18.919], [4.756, 8.439, 17.172]]}, "structure_after_r2SCAN": {"cell_angstrom": [10.5, 10.5, 29.0], "elements": "O Si O Si O O O Si Si Si Si O O O O O O O Si O O O O O O O O Si Si O O O Si Si Si Si O O O O O Si O Si Si O O Si O O O Si Si Si O O Si O O O O O O O O O O Si Si O O Si O O O O Hf O Hf O Hf O O O O O O O Hf O O O O Hf O Hf Hf Hf Hf Hf O O O O O O O O Hf Hf O O O O O O O O Hf Hf O O Hf O Hf O O Hf O Hf O Hf O O Hf O Hf O Hf Hf O Hf O O O O O O O Zr O O Zr O O Nb Zr O O O Zr Zr O Nb O O Zr O O", "tags": "1110001101110111100011001101110100101100111100011110000000010000010000011221121111111212211212212211222212111121112221121222222221121121221211221111111111111111111111111", "positions_angstrom": [[9.754, 7.419, 12.077], [4.082, 0.984, 11.842], [7.352, 2.223, 10.044], [8.991, 2.382, 6.168], [5.299, 9.043, 7.067], [9.316, 6.219, 5.082], [3.837, 1.852, 13.164], [8.15, 1.546, 14.246], [4.609, 7.704, 7.65], [1.977, 5.094, 11.059], [6.76, 2.329, 11.532], [1.39, 0.097, 10.027], [9.418, 9.768, 7.429], [9.759, 10.357, 11.711], [7.098, 5.305, 9.52], [5.542, 6.329, 11.332], [4.339, 5.199, 9.304], [3.86, 3.095, 7.955], [1.38, 1.75, 6.527], [6.755, 5.609, 5.074], [2.824, 4.243, 12.134], [4.566, 7.755, 9.271], [10.026, 8.776, 5.081], [5.055, 3.831, 5.815], [6.127, 3.813, 11.594], [9.252, 0.772, 9.353], [8.08, 2.36, 7.522], [4.319, 6.503, 10.273], [9.623, 5.992, 11.337], [2.813, 6.506, 10.909], [10.437, 7.407, 7.279], [7.745, 2.135, 12.797], [5.292, 5.45, 5.748], [2.692, 6.386, 6.099], [2.608, 0.853, 9.258], [8.342, 5.941, 8.708], [7.2, 8.774, 12.493], [9.626, 5.832, 9.702], [0.071, 2.704, 6.44], [8.96, 0.892, 5.463], [1.966, 4.313, 9.618], [0.617, 0.978, 13.99], [8.175, 5.423, 11.865], [10.303, 10.35, 10.186], [9.948, 10.167, 5.931], [8.339, 5.241, 7.267], [8.464, 3.611, 5.249], [7.825, 1.34, 8.778], [7.844, 10.416, 14.347], [0.406, 9.855, 14.173], [5.729, 1.087, 11.686], [4.161, 2.634, 6.433], [5.199, 0.071, 7.582], [8.218, 5.172, 5.648], [0.951, 0.298, 5.928], [2.693, 2.35, 5.761], [10.4, 7.28, 5.649], [2.547, 5.174, 7.192], [3.906, 0.121, 8.56], [10.216, 8.8, 9.679], [8.208, 7.57, 8.548], [5.4, 6.366, 7.115], [3.919, 6.022, 5.064], [6.625, 0.3, 8.289], [1.715, 1.569, 8.09], [3.345, 1.58, 10.524], [4.995, 1.237, 6.456], [9.597, 8.398, 8.279], [3.162, 4.442, 8.52], [3.12, 7.67, 6.993], [1.366, 6.71, 5.247], [6.738, 5.23, 11.103], [10.778, 7.143, 15.428], [2.35, 10.196, 23.942], [2.351, 6.698, 23.946], [8.075, 4.913, 18.846], [2.16, 9.607, 18.843], [2.348, 3.196, 23.942], [6.944, 1.295, 19.579], [9.072, 7.074, 19.57], [2.205, 6.283, 18.471], [3.622, 2.216, 17.178], [5.592, 5.347, 15.513], [3.317, 7.86, 19.266], [4.913, 7.944, 14.294], [4.755, 4.948, 21.933], [3.926, 5.03, 18.87], [10.005, 4.954, 21.931], [3.501, 8.447, 23.518], [10.151, 3.228, 16.823], [0.907, 10.234, 20.306], [10.008, 8.446, 21.933], [8.58, 5.279, 16.266], [3.497, 1.447, 23.515], [7.276, 1.449, 22.129], [0.636, 8.924, 16.1], [0.915, 10.196, 22.413], [6.166, 6.698, 22.417], [4.346, 10.832, 16.934], [8.276, 8.707, 20.278], [10.002, 1.453, 21.93], [2.03, 4.948, 22.128], [10.041, 10.2, 23.881], [10.039, 3.201, 23.882], [6.2, 6.881, 20.312], [10.043, 6.698, 23.888], [8.706, 10.611, 20.024], [1.145, 8.119, 17.924], [8.048, 6.72, 17.706], [9.994, 5.164, 19.789], [7.28, 4.95, 22.127], [10.876, 3.296, 20.166], [1.055, 1.092, 18.227], [6.333, 9.897, 20.307], [4.751, 1.448, 21.932], [7.602, 6.698, 23.945], [4.792, 10.199, 23.89], [9.362, 9.582, 16.605], [5.826, 4.932, 19.451], [8.747, 1.449, 23.514], [1.67, 1.503, 15.146], [4.792, 6.696, 23.886], [8.751, 8.447, 23.516], [2.035, 8.448, 22.126], [3.498, 4.946, 23.516], [7.599, 3.2, 23.943], [7.282, 8.447, 22.128], [6.162, 3.199, 22.416], [7.601, 10.197, 23.943], [10.271, 1.418, 19.745], [2.501, 9.936, 16.75], [6.163, 10.197, 22.417], [6.243, 3.078, 20.277], [6.378, 0.708, 17.768], [0.912, 3.198, 22.413], [2.053, 4.462, 17.081], [8.749, 4.949, 23.516], [2.026, 1.447, 22.126], [1.56, 2.461, 16.872], [0.914, 6.699, 22.417], [7.494, 8.663, 18.402], [5.239, 8.45, 19.187], [4.757, 8.454, 21.935], [4.789, 3.198, 23.885], [1.127, 6.291, 20.229], [0.973, 4.108, 14.468], [0.496, 5.208, 11.686], [9.731, 1.684, 14.363], [3.586, 6.528, 16.706], [10.661, 5.166, 15.939], [7.529, 2.283, 15.533], [1.25, 1.729, 12.726], [9.081, 9.027, 12.949], [6.037, 3.77, 17.693], [5.503, 10.475, 15.285], [2.43, 3.137, 13.589], [4.23, 4.302, 16.736], [4.024, 9.914, 12.237], [6.072, 6.492, 17.912], [7.266, 7.779, 15.934], [7.31, 9.738, 16.474], [8.06, 3.444, 17.093], [8.558, 2.205, 18.755], [5.245, 7.084, 15.919], [3.546, 3.669, 14.971], [10.664, 5.698, 17.97], [5.631, 9.568, 13.406], [4.048, 10.298, 18.933], [5.221, 8.834, 17.171]]}, "run_times": ["melt and quench of 2 cells with the learned potential PET-MAD, 64 runs (169 atoms): 2,537 to 5,374 s each on 4 vCPUs (AMD EPYC, Intel Xeon).", "r²SCAN relaxation, 128 runs (169 atoms): 93 to 1,081 s each on 16 vCPUs (AMD EPYC, Intel Xeon).", "HSE06 single point, 4 runs (169 atoms): 486 to 819 s each on 16 vCPUs (AMD EPYC, Intel Xeon)."]}